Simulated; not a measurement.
{"formula": "LaPd2GeSi", "space_group": "I4mm", "property": "Bader charges", "method": {"name": "r²SCAN, with Bader's analysis of the density", "program": "our DFT code", "known_error": "In our tests on over 100 crystals, our DFT code's and VASP's mean charges of an element differed by 0.01 e in the median, and by about 0.3 e at most, in perchlorates, where our DFT code's match a calculation with all the electrons."}, "notes": ["A Bader charge is not an oxidation state: in a salt it's usually smaller, and in an alloy it also counts how the atoms share the space.", "Our own script averages the atoms' charges, and gives any maximum of the density on a bond between two like atoms of a non-metal or metalloid to those atoms.", "Electrons between the atoms, as in an electride, count as an atom's unless the density has a maximum there."], "structure": {"cell": {"a": 4.333, "c": 10.048}, "sites": [["La", "2a", 0, 0, 0], ["Pd", "4b", 0, 0.5, 0.2455], ["Ge", "2a", 0, 0, 0.3827], ["Si", "2a", 0, 0, 0.628]], "relaxed_in": "r²SCAN", "starting_structure": "a calculated one from the Open Quantum Materials Database"}, "values": {"mean_charges_e": {"La": 1.61, "Pd": -0.68, "Ge": -0.35, "Si": 0.1}, "mean_basin_volumes_Å3": {"La": 21.1, "Pd": 19.3, "Ge": 18.8, "Si": 15.9}}, "ground_state": {"method": "r²SCAN", "program": "our DFT code", "energy_above_hull_meV_per_atom": 0, "magnetic_order": "none"}, "run_times": {"this_property": ["Our DFT code, r²SCAN single point with Bader charges (5 atoms, 972 k-points): 21 s on 4 vCPUs (AMD EPYC)."]}}